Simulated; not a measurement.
{"formula": "Cu2HgI5", "space_group": "P1", "property": "orbital make-up of the electronic states", "method": {"name": "r²SCAN+U+rVV10 (U = 3 eV on Cu), with Löwdin's projections of the states", "program": "our DFT code", "known_error": "In our tests on eleven compounds of Cr to Ni, VASP's U, which acts on other orbitals than our DFT code's, gave the d states 1 to 9 points more of the valence edge, in one made the lowest empty state another band's, and moved the d states' centre up by up to 0.4 eV and the anion's p down by up to 0.6 in the five where those were compared, while another choice of orbitals often changes a share by 10 to 60% of itself."}, "notes": ["Our DFT code projects the states on free atoms' orbitals, made orthogonal by Löwdin's method, and our own script averages over energy, so counts and shares are approximate.", "A shell's centre is the mean energy of the middle 80% of its filled states, over all its element's atoms, and its marks are the means around their 10% and 90% points. Its count includes its share of the bonds, so a formally empty shell has one too.", "Energies are from the Fermi level, and states are counted down to −12 eV, or −17 for Hg 5d and I 5p. A shell may have gaps between its marks, so its centre is a mean and needn't be a level. Weight in a distant band can pull a mark far out, and the centre too.", "The U lowers the filled states of the shell that it acts on and raises the empty ones, so these figures depend on its size.", "Densities of states are of both spins, and are converged to about 5%, except beside narrow peaks and in dips. Those at the Fermi level are averaged over about 0.1 eV, so beside a steep edge they take in its tail.", "The rest of the states lies in shells that aren't named, such as most elements' outer s, or in no orbital, as between the atoms. Most metals' empty p shells aren't projected on, so their neighbours' counts and shares take in part of that weight.", "These states are calculated without spin–orbit coupling, which would split Hg 5d and I 5p.", "The remaining notes are on the crystal's structure and ground state.", "r²SCAN+U+rVV10 can choose the wrong magnetic order, or give one to a crystal that really has none."], "caution": "The crystal's structure or ground state is in some doubt; see the notes after the results.", "values": {"filled_shells": {"Cu 3d": {"electrons_per_atom": 9.8, "centre_eV": -2.76, "lower_mark_eV": -3.8, "upper_mark_eV": -1.1}, "Hg 5d": {"electrons_per_atom": 10.0, "centre_eV": -6.66, "lower_mark_eV": -6.9, "upper_mark_eV": -5.9}, "I 5p": {"electrons_per_atom": 5.4, "centre_eV": -2.12, "lower_mark_eV": -4.3, "upper_mark_eV": -0.5}}, "states_at_the_fermi_level_per_eV_per_atom": 0.26, "mean_states_per_eV_per_atom_in_ranges_from_the_fermi_level": {"−1.5 to 0 eV": 1.15, "−0.3 to 0 eV": 0.74, "0 to 0.3 eV": 0.42, "0 to 1.5 eV": 0.083}, "shares_at_the_fermi_level_percent": {"I 5p": 75, "Cu 3d": 23, "Hg 5d": 1, "the rest": 2}, "states_at_the_fermi_level_per_eV_per_atom_of_its_element": {"Cu 3d": 0.23, "Hg 5d": 0.011, "I 5p": 0.31}}, "structure": {"cell": {"a": 6.9, "b": 6.225, "c": 7.874, "alpha": 115.12, "beta": 84.65, "gamma": 116.08}, "sites": [["Cu", "1a", 0, 0, 0], ["Cu", "1a", 0.3495, 0.7654, 0.8374], ["Hg", "1a", 0.3731, 0.8139, 0.2944], ["I", "1a", 0.0772, 0.9995, 0.3163], ["I", "1a", -0.0423, 0.5852, 0.708], ["I", "1a", 0.3142, 0.3772, 0.9248], ["I", "1a", 0.5722, 0.7726, 0.5508], ["I", "1a", 0.6834, 1.1386, 0.091]], "relaxed_in": "r²SCAN+U+rVV10 (U = 3 eV on Cu)", "starting_structure": "a calculated one from the Alexandria database"}, "ground_state": {"method": "r²SCAN+U+rVV10", "program": "our DFT code", "energy_above_hull_meV_per_atom": 85, "magnetic_order": "antiferromagnetic"}, "notes_on_the_results": {"notes": ["Within 1.5 eV of the Fermi level the density of states, per eV and atom and averaged over about 0.1 eV, is highest (1.45) at −1.05 eV. Within 1.5 eV of the Fermi level it is lowest (0.000) at +1.15 eV.", "The remaining notes are on the crystal's structure and ground state.", "The crystal's relaxation moved far from the starting structure.", "The crystal comes out as a metal with its U, which suits insulators: a U favours moments, and an order of charges or orbitals that would open a gap can be missed.", "Spin–orbit coupling takes the ground state's density of states at the Fermi level from 0.26 to 0.48 per eV per atom."]}, "run_times": {"this_property": ["Our DFT code, r²SCAN+U+rVV10 single point with density of states (16 atoms, 96 k-points, 616-point k-mesh for the density of states, spin-polarised): 29 min on 16 vCPUs (Intel Xeon)."]}}